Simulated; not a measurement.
{"formula": "Tl2MnF5·H2O", "space_group": "Cmcm", "property": "Bader charges", "method": {"name": "r²SCAN+U+rVV10 (U = 1.7 eV on Mn), with Bader's analysis of the density", "program": "our DFT code", "known_error": "In our tests on over 100 crystals, our DFT code's and VASP's mean charges of an element differed by 0.01 e in the median, and by about 0.3 e at most, in perchlorates, where our DFT code's match a calculation with all the electrons."}, "notes": ["Sites are numbered by element in the order of the structure's list, and are given only where an element's atoms differ by 0.05 e or more.", "A Bader charge is not an oxidation state: in a salt it's usually smaller, and in an alloy it also counts how the atoms share the space.", "Our own script averages the atoms' charges, and gives any maximum of the density on a bond between two like atoms of a non-metal or metalloid to those atoms.", "The values leave out spin–orbit coupling.", "The remaining notes are on the crystal's structure and ground state.", "In our tests on five chlorides and bromides, the gap in r²SCAN with a U was up to 1.5 eV too narrow. We have tested no fluoride, whose gap may be several eV too narrow.", "r²SCAN+U+rVV10 can choose the wrong magnetic order, or give one to a crystal that really has none."], "structure": {"cell": {"a": 9.336, "b": 7.719, "c": 8.394}, "sites": [["Tl", "8g", 0.2112, 0.293, 0.25], ["Mn", "4a", 0, 0, 0], ["O", "4c", 0, 0.5426, 0.25], ["H", "8f", 0, 0.3816, 0.6565], ["F", "4c", 0, -0.0048, 0.25], ["F", "8e", 0.1988, 0, 0], ["F", "8f", 0, 0.243, 0.005]], "relaxed_in": "r²SCAN+U+rVV10 (U = 1.7 eV on Mn)", "starting_structure": "a calculated one from the Materials Project"}, "values": {"mean_charges_e": {"Tl": 0.88, "Mn": 2.03, "O": -1.25, "H": 0.64, "F": -0.76}, "charges_of_unlike_sites_e": {"F1": -0.82, "F2": -0.74, "F3": -0.75}, "mean_basin_volumes_Å3": {"Tl": 26.5, "Mn": 7.4, "O": 17.1, "H": 1.7, "F": 14.0}}, "ground_state": {"method": "r²SCAN+U+rVV10", "program": "our DFT code", "energy_above_hull_meV_per_atom": 0, "magnetic_order": "antiferromagnetic"}, "run_times": {"this_property": ["Our DFT code, r²SCAN+U+rVV10 single point with Bader charges (22 atoms, 128 k-points, spin-polarised): 34 s on 16 vCPUs (AMD EPYC)."]}}